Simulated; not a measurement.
{"formula": "TlInPuCl6", "space_group": "Pc", "property": "magnetic ground state among collinear orders", "method": {"name": "r²SCAN+U (U = 1 eV on Pu)", "program": "dft", "known_error": "Our tests don't give its error for the magnetic order of a compound of Np or Pu, and it can choose the wrong order, or give one to a crystal that really has none."}, "notes": ["The moments are spins alone, and a site's is that within a sphere whose radius is about 0.4 of its atom's shortest bond.", "The values with spin–orbit coupling rest on a further run, with no atom moved and the spins started along c. All the others leave it out. A small change in an actinide's spin doesn't show that the coupling matters little.", "The moments on plutonium are the spins alone, without the orbital moment, which opposes the spin and is usually as large or larger. The real moments on plutonium, and their order, may be quite different, or they may vanish."], "caution": "Some of these results are doubtful; see the notes after them.", "structure": {"cell": {"a": 7.32, "b": 5.755, "c": 14.553, "beta": 118.99}, "sites": [["Tl", "2a", 0, 0.0007, 0], ["In", "2a", 0.32, 0.4333, 0.8295], ["Pu", "2a", 0.6634, 0.2478, 0.1661], ["Cl", "2a", 0.0045, 0.0093, 0.2792], ["Cl", "2a", 0.3201, 0.4785, 0.049], ["Cl", "2a", 0.4311, 0.0043, 0.7178], ["Cl", "2a", 0.5472, 0.0059, 0.9944], ["Cl", "2a", 0.7765, 0.4887, 0.3368], ["Cl", "2a", 0.896, 0.4932, 0.1125]], "relaxed_in": "r²SCAN+U (U = 1 eV on Pu)", "starting_structure": "a calculated one from the Alexandria database"}, "values": {"magnetic_order": "ferromagnetic", "kind_of_order_is_decided_in_this_method": false, "net_moment_μB_per_formula_unit": 4.0, "magnetisation_T": 0.17, "site_moments_μB": {"Pu": 3.88}, "with_spin_orbit": {"sizes_of_spin_moments_μB": {"Pu": 3.69}, "net_spin_moment_μB_per_formula_unit": 3.84}, "without_it_on_the_same_k_points": {"sizes_of_spin_moments_μB": {"Pu": 3.88}, "net_spin_moment_μB_per_formula_unit": 4.0}, "list_of_orders": [{"order": "spins opposed in all of the Pu–Pu pairs at 5.76 Å, none at 7.32 Å and all at 7.82 Å", "energy_meV_per_magnetic_atom": 0.0}, {"order": "parallel spins", "energy_meV_per_magnetic_atom": 0}, {"order": "spins opposed in none of the Pu–Pu pairs at 5.76 Å, all at 7.32 Å and none at 7.82 Å", "energy_meV_per_magnetic_atom": 0.0}, {"order": "spins opposed in all of the Pu–Pu pairs at 5.76 Å, none at 7.32 Å and half at 7.82 Å", "energy_meV_per_magnetic_atom": 0.1}]}, "ground_state": {"method": "r²SCAN+U", "program": "dft", "energy_above_hull_meV_per_atom": 155}, "notes_on_the_results": {"notes": ["By their coarse meshes of k-points, the list's energies can be several meV off.", "The lowest orders that were compared lie within 1 meV per magnetic atom of each other, so in this method the crystal would order only below about 10 K, if at all, unless other pairs of spins couple more strongly.", "The crystal's relaxation moved far from the starting structure.", "The crystal's relaxation began in space group P4_2nm with 18 atoms in the primitive cell, and didn't keep that symmetry.", "The magnetic order is undecided, since the lowest states are too close to rank with confidence. One of them has opposed spins and no net moment, and the values are for another.", "This is the lowest state found from 12 collinear starts. The list's distances and energies, per Pu, are from rougher runs with fewer k-points, on the structure relaxed from parallel spins. With the full k-points, and relaxed only where that promised a gain, the best other state lies within 0.1 meV per Pu of it. In the rougher runs, an opposed order at 0.0 meV per Pu has a gap in r²SCAN+U that is 0.07 eV wider than parallel spins'. The list leaves out further states, from +0.1 up.", "The electrons with a U may settle in several states, and this is the lowest that a search found in this cell. The orbitals with a U have less symmetry than the starting structure, and the atoms were free to follow. An order of f orbitals can distort a crystal far more here than it really does."]}}